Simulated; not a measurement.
{"formula": "CoP4O11", "space_group": "P2_1/c", "property": "refractive index and optical absorption", "method": {"name": "r²SCAN+U by independent particles, moved to HSE06's gap, without excitons, local fields, phonons or spin–orbit coupling", "program": "dft", "known_error": "We have no test on magnets, and in our tests on 54 other crystals with direct gaps over 1.2 eV, it missed the refractive index measured below the gap by 3% on average."}, "notes": ["In a magnet one shift for all transitions is crude, and those within an ion's own shell, which colour many such crystals, are missing.", "The onsets share the error of HSE06's gap. In our tests on 44 magnetic insulators of 3d metals, HSE06 missed the measured gap, mostly an edge of absorption, by 0.7 eV on average, and was usually too wide.", "The remaining notes are on the crystal's structure and ground state.", "A crystal with this formula and space group has been made, but this one began from another, predicted structure, and needn't have the same arrangement of atoms.", "In our tests on oxides, the gap in r²SCAN with a U missed measured ones by 0.5 eV on average, and was about as often too wide as too narrow.", "r²SCAN+U can choose the wrong magnetic order, or give one to a crystal that really has none."], "caution": "The crystal's structure or ground state is in some doubt; see the notes after the results.", "values": {"refractive_index_at_long_wavelengths": 1.57, "electronic_permittivity": 2.47, "refractive_index_at_589_nm": 1.58, "refractive_index_at_589_nm_by_polarisation": {"nearly perpendicular to the bc plane": 1.57, "at 3° from c": 1.59, "along b": 1.59}, "birefringence_at_long_wavelengths": 0.023, "birefringence_at_589_nm": 0.024, "abbe_number": 74, "onset_of_direct_absorption_at_1_per_μm_eV": 6.08, "onset_above_band_gap_eV": 0.95, "onset_of_direct_absorption_at_10_per_μm_eV": 8.34, "direct_absorption_at_589_nm_per_μm": 0, "efficiency_of_an_ideal_solar_cell_0.5_μm_thick_by_direct_absorption_percent": 0.0}, "structure": {"cell": {"a": 8.134, "b": 12.372, "c": 11.05, "beta": 130.53}, "sites": [["Co", "4e", 0.0101, 0.0334, 0.2375], ["P", "4e", 0.0004, 0.211, 0.6031], ["P", "4e", 0.3386, 0.503, 0.6559], ["P", "4e", 0.352, 0.1495, 0.598], ["P", "4e", 0.3512, 0.6674, 0.2347], ["O", "4e", -0.0001, 0.1014, 0.6542], ["O", "4e", 0.0409, 0.1916, 0.1945], ["O", "4e", 0.1653, 0.2159, 0.5668], ["O", "4e", 0.2051, 0.532, 0.6978], ["O", "4e", 0.2252, 0.7338, 0.0768], ["O", "4e", 0.2203, 0.6022, 0.2532], ["O", "4e", 0.2534, 0.0132, 0.992], ["O", "4e", 0.2929, 0.0774, 0.4709], ["O", "4e", 0.468, 0.093, 0.7628], ["O", "4e", 0.4787, 0.1035, 0.2609], ["O", "4e", 0.4854, 0.742, 0.868]], "relaxed_in": "r²SCAN+U (U = 2.3 eV on Co)", "starting_structure": "a calculated one from the Alexandria database"}, "ground_state": {"method": "r²SCAN+U", "program": "dft", "energy_above_hull_meV_per_atom": 0, "magnetic_order": "antiferromagnetic", "kind_of_order_is_decided_in_this_method": false}, "notes_on_the_results": {"notes": ["Every transition is moved up by 1.11 eV, which makes the least direct gap 5.12 eV, as in HSE06. That is also its band gap.", "The transition across r²SCAN+U's least direct gap, at Γ, is forbidden or nearly so: its Kane energy 2|p|²/m is under 0.01 eV. No transition at that point up to 3.0 eV higher has a mean Kane energy of 1 eV.", "Direct absorption that is under 1 per μm, but can still matter in a thick piece, begins at the least direct gap of 5.12 eV.", "Some polarisation reaches 1 per μm at 6.05 eV, and each has done so by 6.55 eV. But they don't all reach it at once until 7.00 eV.", "Up to 12 eV, the mean ε₂, smoothed by 0.1 eV, has a peak of 2.9 at 11.3 eV.", "The remaining notes are on the crystal's structure and ground state.", "The magnetic order is undecided, since the lowest states are too close to rank with confidence."]}, "run_times": {"this_property": ["HSE06 single point with band energies (64 atoms, 8 k-points, bands at 4 k-points, spin-polarised): 3.2 min on 32 vCPUs (Intel Xeon).", "r²SCAN+U single point with independent-particle optics (64 atoms, 63 k-points, 410 bands, k·p interpolation between the k-points, spin-polarised): 5.6 min on 16 vCPUs (Intel Xeon).", "r²SCAN+U single point with independent-particle optics (64 atoms, 63 k-points, 1 k-point for the optics, 127 empty bands, spin-polarised): 8.2 min on 16 vCPUs (AMD EPYC).", "Together these used 5.4 vCPU-hours."]}}